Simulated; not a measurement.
{"formula": "NiRh4Ge2", "space_group": "R-3m", "property": "electric field gradients and quadrupole couplings", "method": {"name": "r²SCAN", "program": "our DFT code", "known_error": "In our tests on 74 crystals, none a known magnet or with a U, 83 quadrupole couplings lay typically 10% from the measured ones, but small ones can be far off, and in four salts with nearly degenerate d orbitals Fe's Mössbauer splittings were mostly 1.6 to 3 times too large."}, "notes": ["The gradients are for atoms at rest. Vzz is the tensor's principal value of largest size. A coupling is the size of eQVzz/h, for the isotope's tabulated quadrupole moment Q (Stone, IAEA, INDC(NDS)-0833, 2021). A site's number counts its element's sites in the structure's order.", "The gradient at Ni is less sure than the known error says. In our repeats of gradients over 0.3 × 10²¹ V/m² that passed our other checks, our DFT code's and VASP's sizes differed by over a quarter at 17 of 48 sites of Ni and 12 of 44 of Ir, against 4% of all others.", "The gradients are those of the magnetic state, whose order, uneven filling of the orbitals or slight distortion can give a site a gradient or an asymmetry that the structure's symmetry forbids. Where it makes a site's atoms differ, the largest is given. An NQR line leaves out the hyperfine field of that order, which would split it.", "The remaining notes are on the crystal's structure and ground state.", "r²SCAN can give a metal moments that are too large, or that the real one lacks, and can choose the wrong order."], "caution": "Some of these results are doubtful; see the notes after them.", "values": {"sites": {"Ni": {"Vzz_1e21_V_per_m2": -0.86, "asymmetry": 0.0, "isotope": "61Ni", "quadrupole_coupling_size_MHz": 3.36, "highest_NQR_line_MHz": 1.68}, "Rh1": {"Vzz_1e21_V_per_m2": -0.83, "asymmetry": 0.0}, "Rh2": {"Vzz_1e21_V_per_m2": -0.49, "asymmetry": 0.0}, "Ge": {"Vzz_1e21_V_per_m2": 0.17, "asymmetry": 0.0, "Vzz_axis": "along c (towards a neighbouring Rh)", "isotope": "73Ge", "quadrupole_coupling_size_MHz": 0.811, "highest_NQR_line_MHz": 0.135}}}, "structure": {"cell": {"a": 4.116, "c": 20.219}, "sites": [["Ni", "3a", 0, 0, 0], ["Rh", "6c", 0, 0, 0.1244], ["Rh", "6c", 0, 0, 0.3735], ["Ge", "6c", 0, 0, 0.2463]], "relaxed_in": "r²SCAN", "starting_structure": "a calculated one from the Alexandria database"}, "ground_state": {"method": "r²SCAN", "program": "our DFT code", "energy_above_hull_meV_per_atom": 5, "magnetic_order": "ferromagnetic"}, "notes_on_the_results": {"notes": ["By Löwdin's projections, Ge's p orbital along the axis of Vzz holds 0.95 electrons, and the two across it 0.95 each on average. These counts move charge from anions to cations, so they compare only between sites with like neighbours, and to about 0.03 electron. In our tests an imbalance of under 0.2 electron followed the gradient poorly.", "At Ni, Rh1 and Rh2, a coarser mesh of k-points may change the gradient by up to a quarter, or by 0.04 × 10²¹ V/m² where it is small."]}, "run_times": {"this_property": ["Our DFT code, r²SCAN single point with electric field gradients, 2 runs (7 atoms, spin-polarised): 41 s (2,048 k-points) and 70 s (4,000 k-points) on 16 vCPUs (AMD EPYC).", "Our DFT code, r²SCAN single point (7 atoms, 1,600 k-points, spin-polarised): 59 s on 16 vCPUs (AMD EPYC).", "Together these used 45 vCPU-minutes."]}}